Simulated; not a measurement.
{"formula": "NbBr4", "space_group": "C2/m", "property": "effective masses", "method": {"name": "r²SCAN+rVV10 without spin–orbit coupling or phonons, as the bare bands' conductivity masses, averaged over each edge's carriers at 300 K", "program": "The DFT code and BoltzTraP2 26.3.1"}, "notes": ["A carrier's mass is the harmonic mean over directions.", "The distance to the next band is the least at one k-point, among the states within 0.1 eV of the edge.", "Values are capped at 50 mₑ. A heavier mass is only rough, and the interpolation's noise can make it far too light.", "Coordinates of k are in the reciprocal axes of the conventional cell."], "caution": "Some of these results are doubtful; see the notes after them.", "values": {"electron_mass_mₑ": 2.1, "electron_masses_by_direction_mₑ": {"at 22° from the normal to the ab plane": 1.5, "along b": 1.9, "at 2° from [10−1]": 4.0}, "electron_density_of_states_mass_mₑ": 2.2, "effective_density_of_conduction_states_at_300_K_per_cm3": 8.2e+19, "conduction_bottom_at": "Γ", "distance_to_the_next_conduction_band_eV": 0.38, "hole_mass_mₑ": 16, "hole_masses_by_direction_mₑ": {"along b": 7.2, "along a": 30, "normal to the ab plane": "over 50"}, "hole_density_of_states_mass_mₑ": 19, "effective_density_of_valence_states_at_300_K_per_cm3": 2.2e+21, "valence_top_at": "near k = (0.5, 0.17, −0.63)", "distance_to_the_next_valence_band_eV": 0.33}, "structure": {"cell": {"a": 12.381, "b": 7.158, "c": 8.668, "beta": 131.66}, "sites": [["Nb", "4g", 0, 0.2161, 0], ["Br", "4i", 0.2196, 0, 0.1794], ["Br", "4i", 0.3091, 0, 0.8431], ["Br", "8j", 0.0329, 0.2449, 0.3129]], "relaxed_in": "r²SCAN+rVV10", "starting_structure": "a measured one from the Crystallography Open Database"}, "ground_state": {"method": "r²SCAN+rVV10", "program": "dft", "energy_above_hull_meV_per_atom": 0, "magnetic_order": "none"}, "notes_on_the_results": {"notes": ["Holes, whose edge lies at a point near k = (0.5, 0.17, −0.63): 7.18 mₑ along b, 29.7 along a and 100 normal to the ab plane, with a harmonic mean of 16.4. Their density-of-states mass, with all bands and valleys, is 19.5 mₑ. At the edge's own wavevector, the next band lies 0.61 eV lower. Among the states within 0.1 eV of the edge, that vertical distance falls to about 0.33 eV.", "The gap of these bands, 1.05 eV, is well under HSE06's with spin–orbit coupling, 1.75, so their edges may be other states than the real ones, or have other shapes.", "The remaining notes are on the crystal's structure and ground state.", "At its size, the gap in r²SCAN+rVV10 is typically 20 to 40% too narrow, by our tests, and can be under half the real one."], "on_the_method": {"known_error": "We have no test on bands as narrow as its holes', whose masses depend strongly on the functional, and whose real carriers often hop as small polarons."}}, "run_times": {"this_property": ["r²SCAN+rVV10 single point with band energies, 5 runs (10 atoms, 32 k-points): from 7 s (bands at 60 k-points) to 15 s (bands at 294 k-points) on 16 vCPUs (AMD EPYC), summing to 57 s.", "r²SCAN+rVV10 single point with band energies (10 atoms, 32 k-points, bands at 1 k-point): 12 s on 4 vCPUs (Intel Xeon).", "BoltzTraP2, band interpolation and Boltzmann transport (10 atoms, 4 bands, 463 irreducible k-points): 4 s on 4 vCPUs (AMD EPYC).", "Together these used 16 vCPU-minutes."]}}